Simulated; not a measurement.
{"formula": "Sc2GeP", "space_group": "R-3m", "property": "orbital make-up of the electronic states", "method": {"name": "r²SCAN, with Löwdin's projections of the states", "program": "our DFT code", "known_error": "In our tests on 61 crystals, our DFT code and VASP agreed within 0.05 eV on a centre and 1 point on a share nine times in ten, but another choice of orbitals often changes a share by 10 to 60% of itself, and typically moves a centre by 0.1 eV, or by 0.3 for an early metal's d and 0.7 for a metal's p."}, "notes": ["Our DFT code projects the states on free atoms' orbitals, made orthogonal by Löwdin's method, and our own script averages over energy, so counts and shares are approximate.", "A shell's centre is the mean energy of the middle 80% of its filled states, over all its element's atoms, and its marks are the means around their 10% and 90% points. Its count includes its share of the bonds, so a formally empty shell has one too.", "Energies are from the Fermi level, and states are counted down to −17 eV. A shell may have gaps between its marks, so its centre is a mean and needn't be a level. Weight in a distant band can pull a mark far out, and the centre too.", "Densities of states are of both spins, and are converged to about 5%, except beside narrow peaks and in dips. Those at the Fermi level are averaged over about 0.1 eV, so beside a steep edge they take in its tail.", "The rest of the states lies in shells that aren't named, such as most elements' outer s, or in no orbital, as between the atoms. Most metals' empty p shells aren't projected on, so their neighbours' counts and shares take in part of that weight.", "The d shell of Sc is wide enough to take in part of the neighbours' states, so its weight in the filled states and at the Fermi level can be too high."], "structure": {"cell": {"a": 3.683, "c": 20.203}, "sites": [["Sc", "6c", 0, 0, 0.2424], ["Ge", "3a", 0, 0, 0], ["P", "3b", 0, 0, 0.5]], "relaxed_in": "r²SCAN", "starting_structure": "a calculated one from the Alexandria database"}, "values": {"filled_shells": {"Sc 3d": {"electrons_per_atom": 1.8, "centre_eV": -2.23, "lower_mark_eV": null, "upper_mark_eV": -0.5}, "Ge 4s": {"electrons_per_atom": 1.5, "centre_eV": -8.13, "lower_mark_eV": -9.0, "upper_mark_eV": -6.2}, "Ge 4p": {"electrons_per_atom": 3.1, "centre_eV": -1.85, "lower_mark_eV": -3.8, "upper_mark_eV": -0.5}, "P 3p": {"electrons_per_atom": 4.0, "centre_eV": -2.84, "lower_mark_eV": -4.2, "upper_mark_eV": -1.5}}, "states_at_the_fermi_level_per_eV_per_atom": 0.35, "mean_states_per_eV_per_atom_in_ranges_from_the_fermi_level": {"−1.5 to 0 eV": 0.5, "−0.3 to 0 eV": 0.34, "0 to 0.3 eV": 0.36, "0 to 1.5 eV": 0.4}, "shares_at_the_fermi_level_percent": {"Sc 3d": 55, "Ge 4p": 38, "P 3p": 3, "the rest": 3}, "states_at_the_fermi_level_per_eV_per_atom_of_its_element": {"Sc 3d": 0.38, "Ge 4s": 0.005, "Ge 4p": 0.53, "P 3p": 0.047}}, "ground_state": {"method": "r²SCAN", "program": "our DFT code", "energy_above_hull_meV_per_atom": 108, "magnetic_order": "none"}, "notes_on_the_results": {"notes": ["Part of Sc 3d lies far down, among the s bands, which pull its lower mark down to −6.9 eV, so that isn't given as a value.", "Within 1.5 eV of the Fermi level the density of states, per eV and atom and averaged over about 0.1 eV, is highest (1.23) at the lower end of that range. Within 1.5 eV of the Fermi level it is lowest (0.29) at +0.40 eV.", "The remaining notes are on the crystal's structure and ground state.", "Another structure of this formula, one from Alexandria in space group Cmcm, lies 103 meV per atom below the crystal."]}, "run_times": {"this_property": ["Our DFT code, r²SCAN single point with density of states (4 atoms, 11×11×11 k-mesh, 21×21×21 k-mesh for the density of states): 14 s on 16 vCPUs (Intel Xeon)."]}}